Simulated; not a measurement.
{"formula": "Ti2Ni2Rh", "space_group": "P4/mbm", "property": "electric field gradients and quadrupole couplings", "method": {"name": "r²SCAN", "program": "our DFT code", "known_error": "In our tests on 74 crystals, 83 quadrupole couplings of various elements lay typically 10% from the measured ones, and within 25% four times in five, though small ones can be far off."}, "notes": ["The gradients are for atoms at rest. Vzz is the tensor's principal value of largest size. A coupling is the size of eQVzz/h, for the isotope's tabulated quadrupole moment Q (Stone, IAEA, INDC(NDS)-0833, 2021).", "The gradient at Ni is less sure than the known error says. In our repeats of gradients over 0.3 × 10²¹ V/m² that passed our other checks, our DFT code's and VASP's sizes differed by over a quarter at 17 of 48 sites of Ni and 12 of 44 of Ir, against 4% of all others."], "caution": "Some of these results are doubtful; see the notes after them.", "structure": {"cell": {"a": 6.726, "c": 2.931}, "sites": [["Ti", "4g", 0.1767, 0.6767, 0], ["Ni", "4h", 0.3751, 0.8751, 0.5], ["Rh", "2b", 0, 0, 0.5]], "relaxed_in": "r²SCAN", "starting_structure": "a calculated one from the Alexandria database"}, "values": {"sites": {"Ti": {"Vzz_1e21_V_per_m2": 0.38, "asymmetry": 0.74, "Vzz_axis": "at right angles to c", "isotope": "49Ti", "quadrupole_coupling_size_MHz": 2.27, "highest_NQR_line_MHz": 0.458}, "Ni": {"Vzz_1e21_V_per_m2": 7.21, "asymmetry": 0.43, "isotope": "61Ni", "quadrupole_coupling_size_MHz": 28.3, "highest_NQR_line_MHz": 14.6}, "Rh": {"Vzz_1e21_V_per_m2": 5.36, "asymmetry": 0.0}}}, "ground_state": {"method": "r²SCAN", "program": "our DFT code", "energy_above_hull_meV_per_atom": 95, "magnetic_order": "none"}, "notes_on_the_results": {"notes": ["At Ni and Rh, a coarser mesh of k-points may change the gradient by up to a quarter, or by 0.04 × 10²¹ V/m² where it is small."]}, "run_times": {"this_property": ["Our DFT code, r²SCAN single point with electric field gradients (10 atoms, 2,916 k-points): 18 s on 16 vCPUs (Intel Xeon).", "Our DFT code, r²SCAN single point with electric field gradients (10 atoms, 1,372 k-points): 76 s on 4 vCPUs (Intel Xeon).", "Together these used 9.9 vCPU-minutes."]}}